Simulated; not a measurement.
{"material": "amorphous AlLuO₃ on GaSb", "family": "amorphous insulators on silicon, germanium and other cubic channels", "design": {"channel": "GaSb", "host": "Al", "guest": "Lu", "share": 0.5, "nitrogen": 0}, "what": "one periodic stack of amorphous AlLuO₃ and GaSb(001), with two interfaces", "formula": "Al33Ga48Lu33O111Sb40", "method": "A stack is periodic, with two abrupt interfaces on GaSb(001), and has no native oxide, interlayer, hydrogen or fixed charge. Both of the channel's faces end in Ga. The insulator has just enough extra anions to take the electrons of the faces' cut bonds. The insulator was melted and quenched between the faces by the learned potential PET-MAD, with every mass set to 25 u, under restraints that keep the channel whole, its back bonds free of anions, the anions apart and the film unpolarised. Then r²SCAN relaxed it for up to about eight steps at one k-point, with the channel's inner planes held, and lined up the two sides by the potentials at their atoms. The insulator's edges are medians over 6 cells of the glass alone, which PET-MAD quenched and r²SCAN relaxed. They are from PBE0 with 1/ε∞ of exact exchange, in one snapshot of PET-MAD's zero-point and 300 K vibrations. The channel's edges are HSE06's at r²SCAN's lattice, with the valence edge raised as spin–orbit coupling raises r²SCAN's. The code is our DFT code, but for the channel's lattice and spin–orbit shift and the glass's ε∞, which are VASP's.", "check_against_measurements": {"summary": "This method failed its check, against internal photoemission from one group on 12 channels and photoemission from seven groups on silicon. Between channels, a change in the insulator's conduction edge over the channel's valence edge was 0.68 eV off (root mean square), where 0.5 was allowed and predicting no change gives 0.70. A change of insulator was 0.69 eV off for electrons, against 0.64, and 0.87 for holes, against 0.92. Without silica, both were about twice as far off as predicting no change. Against internal photoemission, the conduction edges of insulators other than silica lay 0.5 eV too low on silicon, on average, and 0.5 eV too high on germanium. Barriers for holes were 0.7 eV too high on average, and Al₂O₃'s and HfO₂'s on silicon 0.9 to 2.3 eV too high. Nine of the alloy channels weren't compared, SiGe among them. The channel's gap, which the barrier for electrons subtracts, is unchecked, as are the density, the permittivity and the bonds.", "properties": {}}, "caveats": ["The potential feels no long-range field, and it sets where the ions near the interface end up, and so the interface's dipole. Melting eight pairs again in r²SCAN moved their mean barriers by up to 0.7 eV, and the standard errors leave that out.", "A stack has a gap if r²SCAN gives it over 0.3 eV at its one k-point. The others are averaged in, and the mean is unsound if they are the majority.", "By our own rule, a cell is partly crystallised if its cations' strongest Bragg peak is over half a perfect crystal's. Glassy ones have 0.15 to 0.4 of it, and some lie between.", "The hybrid's gaps of these glasses can miss those of real films by about 2 eV either way. Silica's is 9.9 eV against a measured 8.9 (Afanas'ev and Stesmans, 2000)."], "against_photoemission": "This very pair wasn't compared. In the check's Al₂O₃ on GaSb, the insulator's conduction edge over the channel's valence edge is within 0.1 eV of one group's measured value, and the barrier for holes is 1.14 eV above what follows from that group's gap of the insulator. This design may miss by another amount.", "this_stack": {"electron_barrier_ev": 2.441, "hole_barrier_ev": 3.439, "r2scan_gap_at_one_k_point_ev": 1.16}, "mean_of_all_stacks": {"electron_barrier_ev": 2.304, "hole_barrier_ev": 3.576, "percent_with_a_gap": 90.0}, "partly_crystallised": false, "strongest_bragg_peak_of_the_cations": 0.164, "mean_atom_of_the_channel_faces": {"bonds_to_insulator_anions": 1.938, "bonds_to_insulator_cations": 0.125, "bonds_along_the_face": 0.0, "share_with_under_four_bonds": 0.125}, "largest_force_left_ev_angstrom": 0.089, "quench_ps": 13.8, "structure_from_learned_potential": {"lattice_angstrom": [[12.272, 0.0, 0.0], [0.0, 12.272, 0.0], [0.0, 0.0, 32.655]], "sites_fractional": [["Ga", 0.9573, 0.9641, 0.456], ["Ga", 0.2853, 0.2805, 0.468], ["Ga", 0.9768, 0.4727, 0.4726], ["Ga", 0.286, 0.7704, 0.4802], ["Ga", 0.491, 0.9623, 0.4739], ["Ga", 0.7806, 0.279, 0.4644], ["Ga", 0.4917, 0.4882, 0.4708], ["Ga", 0.76, 0.7893, 0.4669], ["Sb", 0.1296, 0.3808, 0.4248], ["Sb", 0.3857, 0.1214, 0.4283], ["Sb", 0.1309, 0.8655, 0.4273], ["Sb", 0.3754, 0.629, 0.4264], ["Sb", 0.6284, 0.3805, 0.4222], ["Sb", 0.8769, 0.1311, 0.4178], ["Sb", 0.62, 0.8781, 0.4171], ["Sb", 0.8757, 0.6296, 0.4281], ["Ga", 0.0095, 0.2555, 0.3752], ["Ga", 0.2497, 0.0025, 0.3794], ["Ga", 0.0006, 0.748, 0.3777], ["Ga", 0.2521, 0.5046, 0.3769], ["Ga", 0.5014, 0.2492, 0.3776], ["Ga", 0.7497, 0.0029, 0.3735], ["Ga", 0.4965, 0.7454, 0.3749], ["Ga", 0.7532, 0.5075, 0.3771], ["Sb", 0.125, 0.125, 0.3288], ["Sb", 0.375, 0.375, 0.3288], ["Sb", 0.125, 0.625, 0.3288], ["Sb", 0.375, 0.875, 0.3288], ["Sb", 0.625, 0.125, 0.3288], ["Sb", 0.875, 0.375, 0.3288], ["Sb", 0.625, 0.625, 0.3288], ["Sb", 0.875, 0.875, 0.3288], ["Ga", 0.0, 0.0, 0.2819], ["Ga", 0.25, 0.25, 0.2819], ["Ga", 0.0, 0.5, 0.2819], ["Ga", 0.25, 0.75, 0.2819], ["Ga", 0.5, 0.0, 0.2819], ["Ga", 0.75, 0.25, 0.2819], ["Ga", 0.5, 0.5, 0.2819], ["Ga", 0.75, 0.75, 0.2819], ["Sb", 0.125, 0.375, 0.2349], ["Sb", 0.375, 0.125, 0.2349], ["Sb", 0.125, 0.875, 0.2349], ["Sb", 0.375, 0.625, 0.2349], ["Sb", 0.625, 0.375, 0.2349], ["Sb", 0.875, 0.125, 0.2349], ["Sb", 0.625, 0.875, 0.2349], ["Sb", 0.875, 0.625, 0.2349], ["Ga", 0.0, 0.25, 0.1879], ["Ga", 0.25, 0.0, 0.1879], ["Ga", 0.0, 0.75, 0.1879], ["Ga", 0.25, 0.5, 0.1879], ["Ga", 0.5, 0.25, 0.1879], ["Ga", 0.75, 0.0, 0.1879], ["Ga", 0.5, 0.75, 0.1879], ["Ga", 0.75, 0.5, 0.1879], ["Sb", 0.125, 0.125, 0.1409], ["Sb", 0.375, 0.375, 0.1409], ["Sb", 0.125, 0.625, 0.1409], ["Sb", 0.375, 0.875, 0.1409], ["Sb", 0.625, 0.125, 0.1409], ["Sb", 0.875, 0.375, 0.1409], ["Sb", 0.625, 0.625, 0.1409], ["Sb", 0.875, 0.875, 0.1409], ["Ga", 0.0112, 0.9884, 0.0934], ["Ga", 0.2413, 0.2555, 0.0943], ["Ga", 0.9949, 0.5041, 0.0926], ["Ga", 0.252, 0.7461, 0.0906], ["Ga", 0.5006, 0.9995, 0.0968], ["Ga", 0.7428, 0.2596, 0.0947], ["Ga", 0.4908, 0.5072, 0.0936], ["Ga", 0.7518, 0.7533, 0.0939], ["Sb", 0.1234, 0.3841, 0.0433], ["Sb", 0.3636, 0.1147, 0.0543], ["Sb", 0.1366, 0.8728, 0.0396], ["Sb", 0.36, 0.6088, 0.0397], ["Sb", 0.6202, 0.3921, 0.0476], ["Sb", 0.8681, 0.1154, 0.0547], ["Sb", 0.6268, 0.8828, 0.0487], ["Sb", 0.8762, 0.6373, 0.0447], ["Ga", 0.9796, 0.25, 0.0123], ["Ga", 0.2928, 0.98, 0.9947], ["Ga", 0.0297, 0.7252, 0.9943], ["Ga", 0.2185, 0.4894, 0.9766], ["Ga", 0.4986, 0.2374, 0.016], ["Ga", 0.7183, 0.0396, 0.0046], ["Ga", 0.497, 0.7532, 0.0085], ["Ga", 0.7126, 0.5531, 0.0021], ["O", 0.2413, 0.7478, 0.531], ["O", 0.4535, 0.2234, 0.9616], ["O", 0.2037, 0.3035, 0.6916], ["O", 0.947, 0.1309, 0.6391], ["Lu", 0.4758, 0.2004, 0.8652], ["O", 0.771, 0.4826, 0.9594], ["O", 0.9913, 0.3826, 0.6592], ["O", 0.6146, 0.2622, 0.9086], ["Lu", 0.46, 0.854, 0.6444], ["Al", 0.9881, 0.7614, 0.6101], ["Al", 0.5992, 0.8309, 0.5527], ["O", 0.47, 0.6878, 0.9253], ["Lu", 0.747, 0.4462, 0.7649], ["O", 0.0592, 0.0837, 0.7595], ["Al", 0.3916, 0.8114, 0.9288], ["O", 0.1109, 0.8778, 0.8], ["O", 0.435, 0.0585, 0.8283], ["Lu", 0.7457, 0.739, 0.6201], ["O", 0.903, 0.6982, 0.5756], ["Al", 0.0035, 0.5854, 0.7379], ["Al", 0.9204, 0.5683, 0.5541], ["O", 0.6523, 0.5888, 0.7246], ["Al", 0.386, 0.3284, 0.5414], ["Lu", 0.9454, 0.8205, 0.6946], ["O", 0.8542, 0.9094, 0.7894], ["Al", 0.7062, 0.4386, 0.629], ["Al", 0.1562, 0.6176, 0.8192], ["O", 0.0097, 0.7288, 0.746], ["O", 0.993, 0.0909, 0.8361], ["Lu", 0.7535, 0.0381, 0.5279], ["O", 0.788, 0.7474, 0.6936], ["Al", 0.998, 0.9005, 0.9083], ["Lu", 0.5636, 0.0631, 0.6967], ["O", 0.6695, 0.7514, 0.5102], ["Lu", 0.4974, 0.5936, 0.6873], ["Al", 0.0899, 0.0212, 0.8053], ["Al", 0.8104, 0.9952, 0.7504], ["Al", 0.186, 0.8456, 0.6516], ["O", 0.4696, 0.8649, 0.5758], ["Al", 0.3158, 0.2108, 0.9483], ["O", 0.9699, 0.0363, 0.9245], ["O", 0.4026, 0.8697, 0.9784], ["Lu", 0.3744, 0.5956, 0.8827], ["O", 0.0103, 0.786, 0.9416], ["Lu", 0.1969, 0.8169, 0.7474], ["Al", 0.9982, 0.1357, 0.5865], ["O", 0.1776, 0.52, 0.6256], ["O", 0.5667, 0.1236, 0.7598], ["Al", 0.5331, 0.3557, 0.6881], ["O", 0.6809, 0.9525, 0.7374], ["O", 0.3151, 0.5251, 0.6891], ["O", 0.2593, 0.7734, 0.9191], ["O", 0.2537, 0.2655, 0.5259], ["O", 0.3099, 0.11, 0.7504], ["O", 0.0524, 0.5333, 0.7851], ["O", 0.6234, 0.4401, 0.5864], ["O", 0.1262, 0.9302, 0.8863], ["Lu", 0.6307, 0.7928, 0.7232], ["O", 0.0422, 0.6647, 0.8481], ["Lu", 0.335, 0.2725, 0.7368], ["Al", 0.5917, 0.1555, 0.9438], ["Lu", 0.9475, 0.7819, 0.8128], ["O", 0.2496, 0.34, 0.9563], ["Al", 0.614, 0.7108, 0.9292], ["Lu", 0.6639, 0.2784, 0.5616], ["O", 0.4246, 0.8814, 0.8829], ["O", 0.5305, 0.0686, 0.9083], ["O", 0.7236, 0.202, 0.5077], ["Lu", 0.1473, 0.4118, 0.568], ["O", 0.1734, 0.4758, 0.839], ["O", 0.7832, 0.4096, 0.8772], ["Al", 0.9385, 0.3571, 0.6101], ["O", 0.7339, 0.2861, 0.7432], ["O", 0.3719, 0.8913, 0.4932], ["Lu", 0.6512, 0.6474, 0.8283], ["Al", 0.2339, 0.1595, 0.5673], ["O", 0.234, 0.2728, 0.6015], ["O", 0.801, 0.1136, 0.7834], ["O", 0.117, 0.8148, 0.6065], ["O", 0.2249, 0.7297, 0.6817], ["Al", 0.1565, 0.4269, 0.7889], ["O", 0.0836, 0.5052, 0.7051], ["O", 0.3473, 0.8384, 0.7899], ["O", 0.1207, 0.0783, 0.5727], ["O", 0.624, 0.6715, 0.9821], ["O", 0.9634, 0.2396, 0.7152], ["O", 0.2462, 0.0848, 0.957], ["O", 0.9949, 0.667, 0.6542], ["O", 0.4609, 0.622, 0.8252], ["Lu", 0.9373, 0.3447, 0.9085], ["Al", 0.0707, 0.3477, 0.7067], ["O", 0.4928, 0.2448, 0.5582], ["Lu", 0.8238, 0.0096, 0.843], ["Lu", 0.9296, 0.5203, 0.835], ["Lu", 0.5053, 0.0596, 0.5766], ["O", 0.2891, 0.4485, 0.7686], ["Al", 0.3263, 0.1209, 0.8026], ["O", 0.9762, 0.4927, 0.5973], ["Al", 0.4359, 0.7252, 0.788], ["Lu", 0.1248, 0.6685, 0.911], ["O", 0.3996, 0.3749, 0.4893], ["O", 0.4173, 0.6487, 0.7426], ["O", 0.2129, 0.6544, 0.7695], ["Al", 0.5608, 0.942, 0.8864], ["Lu", 0.0397, 0.0799, 0.6964], ["O", 0.8306, 0.1983, 0.8865], ["Lu", 0.9576, 0.2234, 0.7826], ["O", 0.5851, 0.9679, 0.5204], ["O", 0.74, 0.0735, 0.949], ["Lu", 0.2646, 0.8673, 0.8531], ["O", 0.573, 0.7768, 0.7871], ["O", 0.1098, 0.6053, 0.9749], ["O", 0.2127, 0.0654, 0.8301], ["O", 0.5456, 0.5467, 0.5186], ["O", 0.6255, 0.846, 0.9174], ["Al", 0.7864, 0.5256, 0.9102], ["O", 0.6703, 0.3648, 0.6735], ["O", 0.5171, 0.0154, 0.6375], ["O", 0.3469, 0.44, 0.5726], ["O", 0.8923, 0.8575, 0.6318], ["O", 0.4043, 0.4271, 0.8667], ["Al", 0.0407, 0.527, 0.6498], ["O", 0.6898, 0.626, 0.8948], ["O", 0.8408, 0.9122, 0.4858], ["O", 0.4363, 0.2518, 0.6803], ["O", 0.4862, 0.4525, 0.6496], ["O", 0.3003, 0.9022, 0.6306], ["O", 0.0824, 0.2834, 0.8866], ["O", 0.4934, 0.9013, 0.7114], ["Lu", 0.2417, 0.3709, 0.8876], ["Al", 0.8642, 0.1268, 0.9331], ["Lu", 0.4611, 0.4372, 0.8034], ["O", 0.0318, 0.5154, 0.5234], ["O", 0.6108, 0.1445, 0.9988], ["O", 0.9348, 0.5233, 0.9018], ["O", 0.9243, 0.2406, 0.9604], ["Al", 0.6773, 0.1951, 0.7789], ["O", 0.6425, 0.2462, 0.828], ["Al", 0.2673, 0.6174, 0.6513], ["Lu", 0.8079, 0.2501, 0.6819], ["Lu", 0.1308, 0.1075, 0.8901], ["O", 0.615, 0.683, 0.5774], ["O", 0.869, 0.5391, 0.7269], ["Lu", 0.2892, 0.89, 0.5639], ["O", 0.7997, 0.332, 0.6131], ["O", 0.5869, 0.735, 0.6623], ["O", 0.3939, 0.6545, 0.63], ["O", 0.6302, 0.488, 0.8091], ["O", 0.7042, 0.8885, 0.5849], ["O", 0.7577, 0.5645, 0.6448], ["O", 0.8984, 0.9857, 0.7084], ["Lu", 0.4833, 0.5475, 0.5864], ["O", 0.3374, 0.0642, 0.5608], ["O", 0.8235, 0.6409, 0.8134], ["Lu", 0.5358, 0.9651, 0.7886], ["O", 0.8881, 0.063, 0.5657], ["O", 0.1014, 0.3198, 0.7636], ["O", 0.494, 0.3984, 0.7374], ["Lu", 0.8007, 0.0194, 0.6223], ["O", 0.678, 0.1166, 0.5823], ["O", 0.3738, 0.2623, 0.8072], ["O", 0.7908, 0.5473, 0.5339], ["O", 0.3085, 0.2062, 0.8935], ["Lu", 0.3157, 0.3636, 0.6457], ["Al", 0.7152, 0.284, 0.8726], ["Al", 0.7726, 0.6051, 0.6963], ["O", 0.6445, 0.9673, 0.8418], ["O", 0.9054, 0.8718, 0.8683], ["Al", 0.6683, 0.6158, 0.5322], ["O", 0.1122, 0.9109, 0.6921], ["O", 0.89, 0.359, 0.4841], ["O", 0.2412, 0.53, 0.9203], ["O", 0.8816, 0.3787, 0.8012], ["Al", 0.2957, 0.5691, 0.7393], ["O", 0.2503, 0.6865, 0.8505], ["O", 0.7213, 0.1089, 0.6729], ["O", 0.0166, 0.2812, 0.5767]]}, "structure_after_r2scan": {"lattice_angstrom": [[12.272, 0.0, 0.0], [0.0, 12.272, 0.0], [0.0, 0.0, 32.655]], "sites_fractional": [["Ga", 0.9585, 0.9577, 0.4549], ["Ga", 0.2843, 0.2743, 0.4666], ["Ga", 0.9795, 0.4656, 0.4722], ["Ga", 0.2834, 0.7672, 0.478], ["Ga", 0.4911, 0.9551, 0.4727], ["Ga", 0.7811, 0.2741, 0.4627], ["Ga", 0.4906, 0.4802, 0.47], ["Ga", 0.7596, 0.7807, 0.4653], ["Sb", 0.1323, 0.3784, 0.4241], ["Sb", 0.3878, 0.1175, 0.4281], ["Sb", 0.1319, 0.8624, 0.4259], ["Sb", 0.3767, 0.6249, 0.4266], ["Sb", 0.6294, 0.3777, 0.4215], ["Sb", 0.8785, 0.1262, 0.4173], ["Sb", 0.621, 0.8737, 0.4162], ["Sb", 0.8786, 0.6251, 0.4284], ["Ga", 0.0096, 0.2545, 0.3751], ["Ga", 0.2501, 0.0026, 0.379], ["Ga", 0.9989, 0.7459, 0.3772], ["Ga", 0.2529, 0.5045, 0.3765], ["Ga", 0.5006, 0.2476, 0.3772], ["Ga", 0.7486, 0.0012, 0.3732], ["Ga", 0.495, 0.7428, 0.3746], ["Ga", 0.7535, 0.5072, 0.3769], ["Sb", 0.125, 0.125, 0.3288], ["Sb", 0.375, 0.375, 0.3288], ["Sb", 0.125, 0.625, 0.3288], ["Sb", 0.375, 0.875, 0.3288], ["Sb", 0.625, 0.125, 0.3288], ["Sb", 0.875, 0.375, 0.3288], ["Sb", 0.625, 0.625, 0.3288], ["Sb", 0.875, 0.875, 0.3288], ["Ga", 0.0, 0.0, 0.2819], ["Ga", 0.25, 0.25, 0.2819], ["Ga", 0.0, 0.5, 0.2819], ["Ga", 0.25, 0.75, 0.2819], ["Ga", 0.5, 0.0, 0.2819], ["Ga", 0.75, 0.25, 0.2819], ["Ga", 0.5, 0.5, 0.2819], ["Ga", 0.75, 0.75, 0.2819], ["Sb", 0.125, 0.375, 0.2349], ["Sb", 0.375, 0.125, 0.2349], ["Sb", 0.125, 0.875, 0.2349], ["Sb", 0.375, 0.625, 0.2349], ["Sb", 0.625, 0.375, 0.2349], ["Sb", 0.875, 0.125, 0.2349], ["Sb", 0.625, 0.875, 0.2349], ["Sb", 0.875, 0.625, 0.2349], ["Ga", 0.0, 0.25, 0.1879], ["Ga", 0.25, 0.0, 0.1879], ["Ga", 0.0, 0.75, 0.1879], ["Ga", 0.25, 0.5, 0.1879], ["Ga", 0.5, 0.25, 0.1879], ["Ga", 0.75, 0.0, 0.1879], ["Ga", 0.5, 0.75, 0.1879], ["Ga", 0.75, 0.5, 0.1879], ["Sb", 0.125, 0.125, 0.1409], ["Sb", 0.375, 0.375, 0.1409], ["Sb", 0.125, 0.625, 0.1409], ["Sb", 0.375, 0.875, 0.1409], ["Sb", 0.625, 0.125, 0.1409], ["Sb", 0.875, 0.375, 0.1409], ["Sb", 0.625, 0.625, 0.1409], ["Sb", 0.875, 0.875, 0.1409], ["Ga", 0.0125, 0.9873, 0.0931], ["Ga", 0.242, 0.2533, 0.0937], ["Ga", 0.9945, 0.5041, 0.0923], ["Ga", 0.2543, 0.7426, 0.0903], ["Ga", 0.5018, 0.9983, 0.0968], ["Ga", 0.7433, 0.2588, 0.0946], ["Ga", 0.4906, 0.5067, 0.0935], ["Ga", 0.7531, 0.7527, 0.0938], ["Sb", 0.1212, 0.381, 0.0425], ["Sb", 0.3631, 0.1103, 0.0533], ["Sb", 0.137, 0.8677, 0.0396], ["Sb", 0.3599, 0.605, 0.0392], ["Sb", 0.6181, 0.3884, 0.0474], ["Sb", 0.8675, 0.1128, 0.054], ["Sb", 0.6258, 0.8794, 0.0484], ["Sb", 0.8748, 0.6347, 0.044], ["Ga", 0.9769, 0.247, 0.0108], ["Ga", 0.2932, 0.9708, 0.9942], ["Ga", 0.0307, 0.7187, 0.994], ["Ga", 0.2138, 0.4795, 0.9758], ["Ga", 0.4991, 0.2328, 0.015], ["Ga", 0.7181, 0.0349, 0.0046], ["Ga", 0.4977, 0.7484, 0.0085], ["Ga", 0.711, 0.5469, 0.0024], ["O", 0.2364, 0.7444, 0.5284], ["O", 0.4526, 0.2143, 0.9607], ["O", 0.2082, 0.2907, 0.6912], ["O", 0.9467, 0.1177, 0.637], ["Lu", 0.474, 0.1911, 0.8655], ["O", 0.7674, 0.4761, 0.9597], ["O", 0.9992, 0.3684, 0.6577], ["O", 0.6138, 0.2503, 0.9075], ["Lu", 0.4606, 0.8404, 0.6422], ["Al", 0.9872, 0.7489, 0.6096], ["Al", 0.6007, 0.8193, 0.5512], ["O", 0.4708, 0.6761, 0.9241], ["Lu", 0.7427, 0.4319, 0.7626], ["O", 0.061, 0.0721, 0.7579], ["Al", 0.3942, 0.801, 0.9279], ["O", 0.1111, 0.8664, 0.7993], ["O", 0.4359, 0.0481, 0.8285], ["Lu", 0.7454, 0.727, 0.6196], ["O", 0.9013, 0.6849, 0.5754], ["Al", 0.0042, 0.572, 0.7377], ["Al", 0.9205, 0.5559, 0.5536], ["O", 0.6525, 0.5752, 0.7234], ["Al", 0.3857, 0.3181, 0.5402], ["Lu", 0.9448, 0.8088, 0.6944], ["O", 0.8552, 0.8992, 0.789], ["Al", 0.711, 0.4268, 0.6288], ["Al", 0.1566, 0.605, 0.8187], ["O", 0.011, 0.7156, 0.7455], ["O", 0.9941, 0.0806, 0.8344], ["Lu", 0.755, 0.0327, 0.524], ["O", 0.7876, 0.7358, 0.6938], ["Al", 0.9991, 0.8927, 0.9079], ["Lu", 0.5599, 0.051, 0.6949], ["O", 0.6694, 0.7407, 0.5085], ["Lu", 0.4987, 0.5803, 0.6862], ["Al", 0.0908, 0.0101, 0.8037], ["Al", 0.8089, 0.9832, 0.75], ["Al", 0.1856, 0.8318, 0.6506], ["O", 0.4698, 0.8528, 0.5733], ["Al", 0.3145, 0.2005, 0.9482], ["O", 0.9706, 0.0288, 0.9237], ["O", 0.4044, 0.8601, 0.9776], ["Lu", 0.3738, 0.5841, 0.8821], ["O", 0.0118, 0.7791, 0.9413], ["Lu", 0.1959, 0.8028, 0.7464], ["Al", 0.9992, 0.1224, 0.5846], ["O", 0.1775, 0.5094, 0.6242], ["O", 0.5647, 0.1106, 0.7586], ["Al", 0.5374, 0.3421, 0.6877], ["O", 0.6796, 0.9396, 0.7375], ["O", 0.3165, 0.5118, 0.6873], ["O", 0.2619, 0.7637, 0.9182], ["O", 0.2535, 0.2557, 0.5243], ["O", 0.3161, 0.0963, 0.7501], ["O", 0.0522, 0.5196, 0.7851], ["O", 0.6281, 0.4297, 0.5862], ["O", 0.1269, 0.9199, 0.8855], ["Lu", 0.629, 0.7809, 0.7224], ["O", 0.0418, 0.6519, 0.8472], ["Lu", 0.3404, 0.2582, 0.736], ["Al", 0.5909, 0.1456, 0.9433], ["Lu", 0.9478, 0.7719, 0.8124], ["O", 0.2469, 0.329, 0.9556], ["Al", 0.6143, 0.6995, 0.9289], ["Lu", 0.6638, 0.2682, 0.5609], ["O", 0.4264, 0.8697, 0.8814], ["O", 0.5292, 0.0573, 0.9084], ["O", 0.7227, 0.1976, 0.5059], ["Lu", 0.1484, 0.4016, 0.5672], ["O", 0.1819, 0.4646, 0.8372], ["O", 0.7795, 0.3974, 0.8768], ["Al", 0.9417, 0.3429, 0.6095], ["O", 0.7323, 0.2706, 0.7417], ["O", 0.3708, 0.8858, 0.4911], ["Lu", 0.6501, 0.6357, 0.8277], ["Al", 0.2346, 0.1488, 0.5655], ["O", 0.2375, 0.2598, 0.6003], ["O", 0.799, 0.1019, 0.7828], ["O", 0.1156, 0.8031, 0.6056], ["O", 0.2259, 0.7162, 0.6806], ["Al", 0.1588, 0.4147, 0.7876], ["O", 0.0849, 0.4926, 0.7047], ["O", 0.347, 0.8257, 0.7889], ["O", 0.1225, 0.0658, 0.5708], ["O", 0.6227, 0.6653, 0.9822], ["O", 0.9637, 0.2282, 0.7141], ["O", 0.2454, 0.0742, 0.9564], ["O", 0.9956, 0.6551, 0.6537], ["O", 0.4584, 0.6083, 0.8241], ["Lu", 0.9378, 0.331, 0.9046], ["Al", 0.0742, 0.3345, 0.7059], ["O", 0.4932, 0.2354, 0.5566], ["Lu", 0.8254, 0.0006, 0.8425], ["Lu", 0.9244, 0.5109, 0.8336], ["Lu", 0.5074, 0.0468, 0.5743], ["O", 0.291, 0.4342, 0.7663], ["Al", 0.328, 0.1096, 0.8023], ["O", 0.9749, 0.4798, 0.5968], ["Al", 0.4342, 0.7113, 0.7868], ["Lu", 0.1251, 0.662, 0.9102], ["O", 0.3979, 0.3676, 0.4883], ["O", 0.417, 0.6352, 0.7412], ["O", 0.2139, 0.6401, 0.7687], ["Al", 0.5613, 0.9316, 0.8862], ["Lu", 0.0386, 0.067, 0.6949], ["O", 0.8283, 0.1845, 0.8845], ["Lu", 0.9573, 0.212, 0.7818], ["O", 0.5877, 0.9579, 0.5187], ["O", 0.7395, 0.0651, 0.9487], ["Lu", 0.2653, 0.8558, 0.8521], ["O", 0.5709, 0.7641, 0.7863], ["O", 0.1089, 0.5992, 0.9741], ["O", 0.2136, 0.0538, 0.8288], ["O", 0.5464, 0.5356, 0.5179], ["O", 0.6238, 0.8352, 0.9175], ["Al", 0.7848, 0.5125, 0.9101], ["O", 0.6745, 0.3547, 0.6735], ["O", 0.5158, 0.0032, 0.6353], ["O", 0.3482, 0.429, 0.5718], ["O", 0.8913, 0.845, 0.6313], ["O", 0.4061, 0.4139, 0.8669], ["Al", 0.0417, 0.5149, 0.6492], ["O", 0.6898, 0.615, 0.8942], ["O", 0.8406, 0.9047, 0.4832], ["O", 0.4426, 0.236, 0.6797], ["O", 0.4884, 0.4375, 0.6491], ["O", 0.3, 0.8886, 0.6296], ["O", 0.084, 0.2721, 0.8831], ["O", 0.4934, 0.8878, 0.7082], ["Lu", 0.2419, 0.3604, 0.8869], ["Al", 0.8634, 0.1176, 0.9322], ["Lu", 0.461, 0.4246, 0.8031], ["O", 0.0335, 0.5042, 0.5232], ["O", 0.6113, 0.14, 0.9982], ["O", 0.9327, 0.5094, 0.9005], ["O", 0.9238, 0.2336, 0.9584], ["Al", 0.6749, 0.1822, 0.7779], ["O", 0.6394, 0.2361, 0.8265], ["Al", 0.2686, 0.6048, 0.6497], ["Lu", 0.8076, 0.2338, 0.6807], ["Lu", 0.1338, 0.0972, 0.8888], ["O", 0.6173, 0.6708, 0.576], ["O", 0.8695, 0.5265, 0.7268], ["Lu", 0.2865, 0.8819, 0.5628], ["O", 0.8026, 0.3181, 0.6134], ["O", 0.5881, 0.7213, 0.6608], ["O", 0.3955, 0.6417, 0.6285], ["O", 0.6301, 0.477, 0.8078], ["O", 0.7029, 0.876, 0.5846], ["O", 0.7611, 0.5529, 0.6445], ["O", 0.8974, 0.9747, 0.7081], ["Lu", 0.4864, 0.5345, 0.5855], ["O", 0.3388, 0.0545, 0.5589], ["O", 0.8213, 0.6341, 0.8125], ["Lu", 0.5348, 0.9533, 0.7885], ["O", 0.8889, 0.0512, 0.563], ["O", 0.1016, 0.3078, 0.7629], ["O", 0.4973, 0.3829, 0.7371], ["Lu", 0.799, 0.0069, 0.6196], ["O", 0.6792, 0.1051, 0.5798], ["O", 0.3736, 0.2509, 0.8071], ["O", 0.7933, 0.5367, 0.531], ["O", 0.3065, 0.1948, 0.8933], ["Lu", 0.3196, 0.3492, 0.645], ["Al", 0.7131, 0.2721, 0.871], ["Al", 0.7739, 0.5935, 0.696], ["O", 0.6447, 0.9566, 0.8415], ["O", 0.9077, 0.8632, 0.8678], ["Al", 0.6704, 0.6047, 0.5307], ["O", 0.1124, 0.8977, 0.6911], ["O", 0.8944, 0.3498, 0.4816], ["O", 0.2385, 0.5192, 0.9198], ["O", 0.8791, 0.3668, 0.8002], ["Al", 0.2951, 0.5552, 0.7374], ["O", 0.2489, 0.6762, 0.8498], ["O", 0.7189, 0.0946, 0.6707], ["O", 0.0186, 0.2682, 0.5753]]}, "definitions": "The barrier for holes is the channel's valence edge less the insulator's, and that for electrons is the insulator's conduction edge less the channel's. By our own rule, the glass's valence edge passes over one filled level for every 20 anions, which in oxides usually puts it 0.2 to 0.7 eV under the highest, and with nitrogen can put it further. Its conduction edge passes over up to as many empty levels that are spread over fewer than ten atoms.", "run_times": ["r²SCAN and HSE06 on the channel's crystal in our DFT code (8 atoms): 64 s on 16 vCPUs (AMD EPYC).", "melt, quench and vibrations of the glass with PET-MAD, 6 runs (110 atoms): 2,992 to 3,443 s each on 4 vCPUs (AMD EPYC).", "r²SCAN relaxation of the glass in our DFT code, 6 runs (110 atoms): 153 to 963 s each on 16 vCPUs (AMD EPYC, Intel Xeon).", "levels of the glass in our DFT code, once with HSE06 and twice with dielectric-dependent PBE0, 6 runs (110 atoms): 305 to 1,086 s each on 16 vCPUs (AMD EPYC, Intel Xeon).", "melt and quench of the insulator on the channel with PET-MAD, 10 runs (265 atoms): 640 to 1,580 s each on 16 vCPUs (AMD EPYC, Intel Xeon).", "r²SCAN relaxation of the stack in our DFT code, 10 runs (265 atoms): 433 to 1,292 s each on 16 vCPUs (AMD EPYC, Intel Xeon)."]}